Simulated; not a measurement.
{"formula": "K4AgCu3F12", "space_group": "I4/mmm", "property": "orbital make-up of the electronic states", "method": {"name": "r²SCAN+U (U = 3 eV on Cu), with Löwdin's projections of the states", "program": "our DFT code", "known_error": "In our tests on eleven compounds of Cr to Ni, VASP's U, which acts on other orbitals than our DFT code's, gave the d states 1 to 9 points more of the valence edge, in one made the lowest empty state another band's, and moved the d states' centre up by up to 0.4 eV and the anion's p down by up to 0.6 in the five where those were compared, while another choice of orbitals often changes a share by 10 to 60% of itself."}, "notes": ["Our DFT code projects the states on free atoms' orbitals, made orthogonal by Löwdin's method, and our own script averages over energy, so counts and shares are approximate.", "A shell's centre is the mean energy of the middle 80% of its filled states, over all its element's atoms, and its marks are the means around their 10% and 90% points. Its count includes its share of the bonds, so a formally empty shell has one too.", "What a shell has below the lowest energy that is counted, as in the 2s bands of N, O and F, is left out, so its count can be short.", "Energies are from the valence-band top, and states are counted down to −12 eV, or −17 for K 3p. A shell may have gaps between its marks, so its centre is a mean and needn't be a level. Weight in a distant band can pull a mark far out, and the centre too.", "The U lowers the filled states of the shell that it acts on and raises the empty ones, so these figures depend on its size.", "The shares of the highest filled and the lowest empty state are means over any states that are degenerate with them. Those within 0.3 eV can differ, since a flatter band nearby can outweigh that state.", "The rest of the states lies in shells that aren't named, such as most elements' outer s, or in no orbital, as between the atoms. Most metals' empty p shells aren't projected on, so their neighbours' counts and shares take in part of that weight.", "The remaining notes are on the crystal's structure and ground state.", "r²SCAN+U can choose the wrong magnetic order, or give one to a crystal that really has none.", "Where Cu is beyond divalent, the gap and the moments can be false: r²SCAN with a U gave both to LaCuO₃, whose films are paramagnetic metals (Wang et al., arXiv:2504.07369, 2025).", "With a U, an order of the d orbitals can distort a crystal far more than it really does."], "caution": "The crystal's structure or ground state is in some doubt; see the notes after the results.", "structure": {"cell": {"a": 8.259, "c": 8.189}, "sites": [["K", "8f", 0.25, 0.25, 0.25], ["Ag", "2a", 0, 0, 0], ["Cu", "2b", 0, 0, 0.5], ["Cu", "4c", 0, 0.5, 0], ["F", "4d", 0, 0.5, 0.25], ["F", "4e", 0, 0, 0.2489], ["F", "8i", 0.2748, 0, 0], ["F", "8j", 0.2655, 0.5, 0]], "relaxed_in": "r²SCAN+U (U = 3 eV on Cu)", "starting_structure": "a calculated one from the Alexandria database"}, "values": {"filled_shells": {"K 3p": {"electrons_per_atom": 6.0, "centre_eV": -11.51, "lower_mark_eV": -11.6, "upper_mark_eV": -11.4}, "Ag 4d": {"electrons_per_atom": 9.4, "centre_eV": -2.45, "lower_mark_eV": -5.2, "upper_mark_eV": -0.7}, "Cu 3d": {"electrons_per_atom": 9.1, "centre_eV": -3.47, "lower_mark_eV": -5.6, "upper_mark_eV": -1.4}, "F 2p": {"electrons_per_atom": 5.7, "centre_eV": -3.34, "lower_mark_eV": -5.4, "upper_mark_eV": -1.8}}, "shares_within_0.3_eV_of_the_valence_band_top_percent": {"F 2p": 40, "Ag 4d": 30, "Cu 3d": 26, "the rest": 3}, "shares_within_0.3_eV_of_the_conduction_band_bottom_percent": {"Ag 4d": 53, "F 2p": 35, "Cu 3d": 8, "the rest": 4}, "shares_of_the_highest_filled_state_percent": {"Cu 3d": 62, "F 2p": 35, "the rest": 3}, "shares_of_the_lowest_empty_state_percent": {"Ag 4d": 64, "F 2p": 32, "the rest": 4}}, "ground_state": {"method": "r²SCAN+U", "program": "our DFT code", "energy_above_hull_meV_per_atom": 13, "magnetic_order": "antiferromagnetic"}, "notes_on_the_results": {"notes": ["The highest energy at which K 3p holds most of the states is −11.40 eV, and the next band begins 4.45 eV above that.", "The remaining notes are on the crystal's structure and ground state.", "The crystal's relaxation began in space group Im-3m with 20 atoms in the primitive cell, and didn't keep that symmetry.", "The electrons with a U may settle in several states, and this is the lowest that a search found in this cell.", "The crystal has moments on Ag, which has no U, and in our tests on such compounds the gap in r²SCAN+U was typically a third of HSE06's."]}, "run_times": {"this_property": ["Our DFT code, r²SCAN+U single point with density of states (40 atoms, 4×4×4 k-mesh, 7×7×7 k-mesh for the density of states, spin-polarised): 4.1 min on 16 vCPUs (Intel Xeon)."]}}